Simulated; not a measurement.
{"fragment": "CH3CH2CH2", "formula": "C3H7", "face": "Cu(111)", "about": "Part of a network of reactions for the thermal atomic layer deposition of Cu on itself. The slab was cut from the crystal at rev-vdW-DF2's lattice (a = 3.608 Å), and is 6.2 Å thick, with its lowest 50% of atoms held. In rev-vdW-DF2's tests of this slab with Cl, CO and an adatom, a finer k-mesh than the energies' moved an energy of adsorption by up to 0.02 eV (1.4%), a wider cell (where the site was the same) by 0.03 eV (2.2%), and more held layers by 0.04 eV (3.0%), where the percentages are of those energies' mean size.", "method": "Plane-wave PAW DFT. rev-vdW-DF2 made the structures and vibrations, from starts that learned potentials proposed, and r²SCAN+rVV10, optB88-vdW and RPBE are single points on those structures. optB88-vdW is close kin to rev-vdW-DF2, so their agreement shows little, and RPBE has no dispersion, so it binds large fragments too weakly. A star marks what is adsorbed. Each fragment is alone in its cell on a clean face, where a film that grows is crowded and rough. Energies are electronic, with no zero-point energy unless they say so. The slab is Cu64, with its lowest 32 atoms held, in a cell of 0.90 nm² by 25 Å, with a dipole correction. Its k-mesh is 2×2 shifted for structures and 4×4 shifted for energies, which are extrapolated from a Gaussian smearing of 0.2 eV. Each energy had a search for lower electronic states. rev-vdW-DF2's also tested for a magnet, and the other methods have spin only where it found one. Free molecules and solids were relaxed in rev-vdW-DF2 too, in cells and meshes of their own, and each method has one cutoff for them and the slab. Atoms count as bonded within 1.22 times the sum of their covalent radii plus 0.1 Å, and hollows of different stacking aren't told apart. Wavenumbers are with the slab held still, so by the reduced mass the stretch of a bond to one of its atoms is too low, by up to about half where that atom is much the lighter.", "search": "The learned potential PET-MAD relaxed 112 starts, which were made by docking it at random sites. It then tried 64 changes to the lowest. Another learned potential relaxed 144 more starts. DFT relaxed 5 of the proposed structures.", "known_errors": ["Against 9 binding energies of H, O and small molecules on Ru, Rh and Ir, derived from measurements, the mean absolute error was 0.33 eV (29% of the mean size) in rev-vdW-DF2, 0.49 (43%) in r²SCAN+rVV10, 0.33 (29%) in optB88-vdW and 0.29 (25%) in RPBE. In rev-vdW-DF2, all of them were too strong. RPBE's error is mostly that of NH₃ and two alkanes, which it binds too weakly or not at all. In rev-vdW-DF2, 7 differences between them of over 0.2 eV (0.61 on average) were 25% off, and 100% had the right sign. So rev-vdW-DF2 missed our pass mark (0.2 eV and 25%, with differences under 50% off and 85% right in sign). Trends between faces are barely tested. No measured case had a halogen, a precursor or a large ligand, or was on Mo or a compound.", "A random 75 early fragments were searched again, about three times as hard and from another seed. In rev-vdW-DF2 that found a state over 0.1 eV lower (3% of a mean formation energy) in 6 of them, by at most 0.8 eV. The larger ones among them had had about 50 to 65 starts on PET-MAD, where later ones have 112."], "formation_energy_eV": {"reaction": "3 CH4(g) → CH3CH2CH2* + 2.5 H2(g)", "rev-vdW-DF2": 2.17, "r²SCAN+rVV10": 2.19, "optB88-vdW": 2.15, "RPBE": 3.14, "range": "0.99 eV, 41% of their mean size (0.04 eV without RPBE)", "signs": "agree"}, "in_rev-vdW-DF2": {"bonded": "C to 2 Cu", "bonds_to_the_slab_Å": {"C1–Cu(s)": [2.1, 2.32]}, "own_bonds_Å": {"C1–C4": 1.53, "C4–C7": 1.53}, "bader_charge_e": -0.25, "bader_charges_e": {"C1": -0.28, "C4": 0.06, "C7": 0.03}, "work_function_eV": {"clean": 5.02, "with_it": 4.54}, "d_band_centre_of_the_bonded_atoms_when_clean_eV": -2.44, "largest_move_of_a_slab_atom_Å": 0.14, "wavenumbers_cm-1": "11i 44 82 126 143 211 253 469 494 749 863 942 996 1011 1109 1184 1267 1282 1350 1359 1407 1440 1445 2778 2841 2926 2932 2935 3001 3004", "poses_and_their_eV_above_it_on_the_structures_mesh": [["C to 2 Cu", 0.0], ["C to 1 Cu", 0.02], ["C to 2 Cu", 0.03]], "structure_Å": "C1 0.00 0.00 1.93; H2 0.50 -0.90 2.33; H3 -1.08 -0.21 2.10; C4 0.38 1.24 2.75; H5 1.47 1.42 2.68; H6 -0.10 2.14 2.33; C7 -0.02 1.09 4.22; H8 0.26 1.98 4.80; H9 -1.11 0.96 4.31; H10 0.46 0.22 4.68; Cu(s) -1.41 -0.06 0.08; Cu(s) 1.07 -0.05 0.12"}, "run_times": ["a search for a fragment's poses with the learned potential PET-MAD (74 atoms): 324 s on 16 vCPUs (Intel Xeon).", "relaxations with a learned potential, and not DFT (74 atoms): 15 s on one shared H100.", "rev-vdW-DF2 relaxation of a slab, 6 runs (64 to 74 atoms): 33 to 554 s each on 16 vCPUs (AMD EPYC, Intel Xeon).", "rev-vdW-DF2 single point on a slab, with a search for lower electronic states, 3 runs (64 to 74 atoms): 22 to 434 s each on 16 vCPUs (AMD EPYC, Intel Xeon).", "r²SCAN+rVV10 single point on a slab, with a search for lower electronic states, 2 runs (64 to 74 atoms): 210 to 235 s each on 16 vCPUs (AMD EPYC).", "optB88-vdW single point on a slab, with a search for lower electronic states, 2 runs (64 to 74 atoms): 73 to 166 s each on 16 vCPUs (Intel Xeon).", "RPBE single point on a slab, with a search for lower electronic states, 2 runs (64 to 74 atoms): 50 to 100 s each on 16 vCPUs (AMD EPYC, Intel Xeon).", "rev-vdW-DF2 force constants of an adsorbate by finite differences in the DFT code, 2 runs (74 atoms): 632 to 794 s each on 16 vCPUs (Intel Xeon)."]}